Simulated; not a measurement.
{"property": "hyperfine couplings of a paramagnetic defect, as ESR and ENDOR would see them", "host": "β-Ga₂O₃", "formula": "Ga2O3", "defect": "Tc on a site of Ga", "symbol": "Tc_Ga", "charge": 1, "spin_S": "3/2", "lies_on": "site 2 of Ga's 2 kinds (6 O at a mean 2.00 Å in the crystal)", "method": "Every coupling is calculated by DFT, and not measured, in the plane-wave PAW program VASP 6.6.1 (a patched build), with the tensors as in Szász, Hornos, Marsman and Gali (Phys. Rev. B 88, 075202). Each is under its method's name: the screened hybrid HSE06; DD-PBE0, an unscreened hybrid with a share of 1/ε∞ = 0.265 of exact exchange (with ε∞ from r²SCAN in our DFT code); the meta-GGA r²SCAN; or the GGA PBEsol. With less exact exchange a trapped carrier tends to spread further. The cell has 170 sites, on r²SCAN's lattice from our DFT code, with the Γ point alone, a cutoff of 405 eV and the PAW files Ga_d_GW, O and Tc_sv_GW. The starting structure and the spin came from an earlier search over sites, shapes and spins, in r²SCAN and HSE06 in our DFT code. HSE06 relaxed it at that spin, aiming at forces under 0.05 eV/Å. Each method was then made self-consistent at that one structure and spin, from HSE06's orbitals. The contact term includes VASP's perturbative term for the core's polarisation at O and Tc, which VASP finds with a GGA's potential in every method. It leaves out the frozen core's polarisation at Ga. No zero-field splitting is given, since this method can't give one for spins on heavier atoms or on separate anions. The calculation is scalar-relativistic, with no spin–orbit coupling, and so has no g shift and no orbital term. It has no vibrations either. Nuclear spins, moments and abundances are from EasySpin's table, after Stone (IAEA INDC(NDS)-0658 and 0650).", "lab_check": "For transition-metal guests' own nuclei, the method missed its check against 28 measured couplings: HSE06's median error in a coupling's size was 39%, with 8 within 30%. DD-PBE0's was 39%, r²SCAN's 51% and PBEsol's 48%. Even the 16 d³ and d⁵ ions of V to Fe, which have little orbital moment, were all too small in size in HSE06, by 30 to 57%. The 5 d⁷ and d⁸ ions of Co, Ni and Cu, whose orbital term is left out, were all too large, by 15 to 216%. For nuclei other than transition-metal guests' own, the method passed its check against 73 measured couplings of 45 centres: HSE06's median error in a coupling's size was 7%, with 65 within 30%. DD-PBE0's was 7%, r²SCAN's 10% and PBEsol's 19%. HSE06's median error in 16 measured quadrupole couplings' sizes was 8%, and 58 of 71 centres had the point group of their source's model. Signs weren't checked, and many of the measured values were read from abstracts or from others' tables. Another 8 measured centres have no finished calculation.", "known_error": "In tests in HSE06 on a few centres, the largest coupling of the atom with the most spin changed by up to 7% in a cell twice as large (5 centres, in SiC, AlN, Si₃N₄ and HfO₂), by up to 3% with a higher cutoff and finer grids (9 centres), and by under 1% when relaxed further (10). In the first two of those tests, weaker couplings changed by up to 11% and 6%. All of those were at the Γ point. For five more centres in smaller cells of InGaZnO₄, In₂O₃ and ZnO, three of them at a mean-value point, the higher cutoff and finer grids changed none by over 4%. In narrower gaps the spin reaches further, and the errors are larger: for Se⁺ in Si, in PBEsol, 512 sites on a mesh changed the nearest Si's coupling by about 20%, and a weaker one by over a factor of two. Each PAW file was tested on a few small radicals or free ions, against all-electron X2C in PySCF in the same functional, with the coupling's operator by our own code. Each isotope below has VASP's error in a for the worst test with s-like spin, and for the worst with pure p or d spin, whose a comes from polarisation alone, where there was such a test. Those errors are percentages of the all-electron HSE06 value, and a positive one lies on the side away from zero. With p or d spin, much of r²SCAN's and PBEsol's difference from HSE06 in a is this error in the core's treatment, so b and the atoms' spins compare the functionals more fairly. The field gradients weren't tested in that way. Quadrupole couplings of B, Zn, Ga, Ge and In may be somewhat off. Searching 47 defects again, with three times the random moves, found a state that was over 0.1 eV lower at 5 of their 154 stable charges (3%), all in oxides.", "definitions": "Couplings are for H = S·A·I, with the state's whole spin S, and include the sign of the isotope's magnetic moment. The isotropic part a is the contact term. The axial part b is half of the dipolar principal value of largest size, so an axial tensor has a + 2b along its axis and a − b across it. At g = 2, 28.0 MHz splits a line by 1 mT. Vzz is the electric field gradient's principal value of largest size, and η is |Vxx − Vyy|/|Vzz|. In the methods other than HSE06, b and Vzz are from the principal values whose axes lie nearest to HSE06's. An atom's spin is the net spin, in electrons, of all the space that is nearer to it than to any other atom, so a vacancy's is shared among its neighbours. The parts by angular momentum are those within its PAW sphere, which misses much of a diffuse orbital and can take in some of a neighbour's. Places are in Å from the defect's middle. They and the axes are in the Cartesian frame of the primitive cell below. A small v is a vacancy.", "notes": ["Spin lies in the d shell of Tc. Except in high-spin d⁵ and octahedral d³, the missing orbital term can change its couplings by up to a factor of three, or even their sign."], "structure_in_HSE06": {"in_words": "One Tc lies on a 6-fold site of Ga, with 6 O at 1.97 to 2.05 Å.", "atoms_as_element_x_y_z_spin": ["Tc 0.00 0.00 0.00 2.43", "O 0.32 1.53 -1.21 0.10", "O 0.32 -1.53 -1.21 0.10", "O -1.94 0.00 -0.41 0.10", "O 1.92 0.00 0.62 0.05", "O -0.16 -1.52 1.37 0.05", "O -0.16 1.52 1.37 0.05"]}, "spin_on_all_atoms_by_element": {"HSE06": {"Ga": 0.06, "O": 0.51, "Tc": 2.43}, "DD-PBE0": {"Ga": 0.06, "O": 0.5, "Tc": 2.44}, "r²SCAN": {"Ga": 0.07, "O": 0.56, "Tc": 2.37}, "PBEsol": {"Ga": 0.09, "O": 0.66, "Tc": 2.25}}, "isotopes": {"⁹⁹Tc": {"I": "9/2", "γ/2π_MHz/T": 9.629, "Q_barn": -0.129, "natural_abundance_percent": 0.0, "tests_on_radicals": {"with pure d spin": {"all_electron_a_in_HSE06_MHz": -621, "VASP's_error_percent": {"HSE06": 1, "r²SCAN": 2, "PBEsol": 0}}}}, "⁶⁹Ga": {"I": "3/2", "γ/2π_MHz/T": 10.248, "Q_barn": 0.171, "natural_abundance_percent": 60.108, "tests_on_radicals": {"with s-like spin": {"all_electron_a_in_HSE06_MHz": 1783, "VASP's_error_percent": {"HSE06": -1, "r²SCAN": -3, "PBEsol": 0}}, "with pure p spin": {"all_electron_a_in_HSE06_MHz": -310, "VASP's_error_percent": {"HSE06": 22, "r²SCAN": 31, "PBEsol": 5}}, "VASP's_error_in_b_in_HSE06_percent": -2}}, "¹⁷O": {"I": "5/2", "γ/2π_MHz/T": -5.774, "Q_barn": -0.0256, "natural_abundance_percent": 0.038, "tests_on_radicals": {"with s-like spin": {"all_electron_a_in_HSE06_MHz": -275, "VASP's_error_percent": {"HSE06": 3, "r²SCAN": 15, "PBEsol": 6}}, "with pure p spin": {"all_electron_a_in_HSE06_MHz": -58.8, "VASP's_error_percent": {"HSE06": 5, "r²SCAN": 69, "PBEsol": 19}}, "VASP's_error_in_b_in_HSE06_percent": 2}}}, "about_the_shells": "No symmetry was imposed on the runs. The approximate point group has those of the crystal's operations that keep the nearby atoms within 0.07 Å (0.2 Å in a flexible network, if its bonds match), and the main spins and their couplings within 15%, in HSE06 or on a mesh if one was run. Spins and tensors are averaged over it, since the supercell and its k-point often have less symmetry than the defect. Where they split like nuclei by more than that, the group found is too low. A shell is the nuclei of one element that lie about as far from the defect's middle and whose principal values match within about 5% of the largest, by symmetry or by chance. Its values are their mean, and its place, neighbours and axis are those of one of them. Only the defect's own atoms, those with the most spin and the most strongly coupled are given, and none that lies nearly as close to the defect's image in the next cell. The values are for one frozen structure, whose spin can be gathered on fewer atoms than ESR finds. A real centre that hops or tunnels between like distortions shows their average, and one on another of the host's sites may differ.", "approximate_point_group": "Cs", "shells": [{"nucleus": "⁹⁹Tc", "count": 1, "role": "the defect's own and the one with the most spin in HSE06", "place_Å": "0.00 0.00 0.00", "neighbours": "6 O at 1.97 to 2.05 Å", "spin_on_each_atom": {"HSE06": 2.429, "DD-PBE0": 2.436, "r²SCAN": 2.366, "PBEsol": 2.251}, "spin_in_its_sphere_in_HSE06": {"s": 0.011, "p": 0.008, "d": 2.315, "f": 0.002}, "isotropic_a_MHz": {"HSE06": -335, "DD-PBE0": -355, "r²SCAN": -334, "PBEsol": -224}, "core's_part_of_a_in_HSE06_MHz": -79.6, "axial_b_MHz": {"HSE06": 4.35, "DD-PBE0": 4.32, "r²SCAN": 3.63, "PBEsol": 5.12}, "principal_values_in_HSE06_MHz": [-343, -337, -327], "axis_of_b_in_HSE06": "-0.55 0.00 0.84", "quadrupole_coupling_eQVzz/h_MHz": {"HSE06": -13.1, "DD-PBE0": -13.2, "r²SCAN": -12.8, "PBEsol": -11.9}, "η_in_HSE06": 0.23}, {"nucleus": "⁶⁹Ga", "count": 2, "place_Å": "0.00 -3.10 -0.04", "from_the_nearest_atom_with_the_most_spin_Å": 3.1, "neighbours": "6 O at 1.92 to 2.13 Å", "spin_on_each_atom": {"HSE06": 0.008, "DD-PBE0": 0.008, "r²SCAN": 0.009, "PBEsol": 0.012}, "spin_in_its_sphere_in_HSE06": {"s": 0.006, "p": 0.003, "d": 0.001}, "isotropic_a_MHz": {"HSE06": 34.8, "DD-PBE0": 34.2, "r²SCAN": 42.0, "PBEsol": 51.4}, "axial_b_MHz": {"HSE06": 1.27, "DD-PBE0": 1.27, "r²SCAN": 1.28, "PBEsol": 1.41}, "principal_values_in_HSE06_MHz": [37.4, 33.6, 33.5], "axis_of_b_in_HSE06": "0.03 1.00 -0.04", "quadrupole_coupling_eQVzz/h_MHz": {"HSE06": 11.6, "DD-PBE0": 11.7, "r²SCAN": 11.1, "PBEsol": 11.0}, "η_in_HSE06": 0.44}, {"nucleus": "⁶⁹Ga", "count": 2, "place_Å": "1.77 1.55 2.08", "from_the_nearest_atom_with_the_most_spin_Å": 3.14, "neighbours": "6 O at 1.91 to 2.13 Å", "spin_on_each_atom": {"HSE06": 0.006, "DD-PBE0": 0.006, "r²SCAN": 0.007, "PBEsol": 0.008}, "spin_in_its_sphere_in_HSE06": {"s": 0.004, "p": 0.003}, "isotropic_a_MHz": {"HSE06": 24.0, "DD-PBE0": 23.6, "r²SCAN": 29.7, "PBEsol": 37.2}, "axial_b_MHz": {"HSE06": 1.06, "DD-PBE0": 1.05, "r²SCAN": 1.06, "PBEsol": 1.16}, "principal_values_in_HSE06_MHz": [26.1, 23.0, 22.9], "axis_of_b_in_HSE06": "0.56 0.44 0.70", "quadrupole_coupling_eQVzz/h_MHz": {"HSE06": 11.7, "DD-PBE0": 11.7, "r²SCAN": 11.2, "PBEsol": 11.1}, "η_in_HSE06": 0.54}, {"nucleus": "⁶⁹Ga", "count": 2, "place_Å": "-0.12 -1.53 -3.02", "from_the_nearest_atom_with_the_most_spin_Å": 3.38, "neighbours": "4 O at 1.82 to 1.86 Å", "spin_on_each_atom": {"HSE06": 0.006, "DD-PBE0": 0.006, "r²SCAN": 0.007, "PBEsol": 0.008}, "spin_in_its_sphere_in_HSE06": {"s": 0.003, "p": 0.004, "d": 0.002}, "isotropic_a_MHz": {"HSE06": 16.7, "DD-PBE0": 16.4, "r²SCAN": 20.3, "PBEsol": 23.4}, "axial_b_MHz": {"HSE06": 1.25, "DD-PBE0": 1.25, "r²SCAN": 1.31, "PBEsol": 1.44}, "principal_values_in_HSE06_MHz": [19.2, 15.5, 15.3], "axis_of_b_in_HSE06": "0.15 0.15 0.98", "quadrupole_coupling_eQVzz/h_MHz": {"HSE06": 17.0, "DD-PBE0": 17.0, "r²SCAN": 16.7, "PBEsol": 16.8}, "η_in_HSE06": 0.01}, {"nucleus": "⁶⁹Ga", "count": 1, "place_Å": "3.29 0.00 -0.68", "from_the_nearest_atom_with_the_most_spin_Å": 3.36, "neighbours": "4 O at 1.82 to 1.89 Å", "spin_on_each_atom": {"HSE06": 0.004, "DD-PBE0": 0.004, "r²SCAN": 0.005, "PBEsol": 0.006}, "spin_in_its_sphere_in_HSE06": {"s": 0.002, "p": 0.003, "d": 0.001}, "isotropic_a_MHz": {"HSE06": 12.4, "DD-PBE0": 12.1, "r²SCAN": 15.4, "PBEsol": 17.5}, "axial_b_MHz": {"HSE06": 1.06, "DD-PBE0": 1.05, "r²SCAN": 1.09, "PBEsol": 1.16}, "principal_values_in_HSE06_MHz": [14.5, 11.3, 11.3], "axis_of_b_in_HSE06": "0.86 0.00 -0.50", "quadrupole_coupling_eQVzz/h_MHz": {"HSE06": 19.7, "DD-PBE0": 19.7, "r²SCAN": 19.0, "PBEsol": 19.0}, "η_in_HSE06": 0.09}, {"nucleus": "⁶⁹Ga", "count": 2, "place_Å": "-2.93 -1.55 -0.67", "from_the_nearest_atom_with_the_most_spin_Å": 3.38, "neighbours": "4 O at 1.82 to 1.86 Å", "spin_on_each_atom": {"HSE06": 0.004, "DD-PBE0": 0.004, "r²SCAN": 0.005, "PBEsol": 0.006}, "spin_in_its_sphere_in_HSE06": {"s": 0.002, "p": 0.003, "d": 0.002}, "isotropic_a_MHz": {"HSE06": 10.2, "DD-PBE0": 9.96, "r²SCAN": 12.5, "PBEsol": 14.9}, "axial_b_MHz": {"HSE06": 1.09, "DD-PBE0": 1.08, "r²SCAN": 1.12, "PBEsol": 1.2}, "principal_values_in_HSE06_MHz": [12.3, 9.19, 8.99], "axis_of_b_in_HSE06": "0.73 0.67 0.16", "quadrupole_coupling_eQVzz/h_MHz": {"HSE06": -20.6, "DD-PBE0": -20.6, "r²SCAN": -20.2, "PBEsol": -20.2}, "η_in_HSE06": 0.75}, {"nucleus": "⁶⁹Ga", "count": 2, "place_Å": "-1.52 1.53 2.69", "from_the_nearest_atom_with_the_most_spin_Å": 3.45, "neighbours": "4 O at 1.82 to 1.89 Å", "spin_on_each_atom": {"HSE06": 0.003, "DD-PBE0": 0.003, "r²SCAN": 0.004, "PBEsol": 0.004}, "spin_in_its_sphere_in_HSE06": {"s": 0.002, "p": 0.002, "d": 0.001}, "isotropic_a_MHz": {"HSE06": 9.51, "DD-PBE0": 9.33, "r²SCAN": 11.6, "PBEsol": 13.3}, "axial_b_MHz": {"HSE06": 0.83, "DD-PBE0": 0.83, "r²SCAN": 0.86, "PBEsol": 0.92}, "principal_values_in_HSE06_MHz": [11.2, 8.7, 8.65], "axis_of_b_in_HSE06": "-0.61 0.24 0.76", "quadrupole_coupling_eQVzz/h_MHz": {"HSE06": 20.9, "DD-PBE0": 21.0, "r²SCAN": 20.2, "PBEsol": 20.0}, "η_in_HSE06": 0.32}, {"nucleus": "¹⁷O", "count": 2, "place_Å": "0.32 -1.53 -1.21", "from_the_nearest_atom_with_the_most_spin_Å": 1.97, "neighbours": "2 Ga at 1.86 to 1.99 Å and 1 Tc at 1.97 Å", "spin_on_each_atom": {"HSE06": 0.104, "DD-PBE0": 0.103, "r²SCAN": 0.113, "PBEsol": 0.13}, "spin_in_its_sphere_in_HSE06": {"s": 0.001, "p": 0.056}, "isotropic_a_MHz": {"HSE06": -1.84, "DD-PBE0": -1.86, "r²SCAN": -5.56, "PBEsol": -1.24}, "core's_part_of_a_in_HSE06_MHz": 3.4, "axial_b_MHz": {"HSE06": -3.45, "DD-PBE0": -3.42, "r²SCAN": -3.49, "PBEsol": -3.92}, "principal_values_in_HSE06_MHz": [-8.75, 4.56, -1.35], "quadrupole_coupling_eQVzz/h_MHz": {"HSE06": 4.98, "DD-PBE0": 4.98, "r²SCAN": 4.76, "PBEsol": 4.59}, "η_in_HSE06": 0.41}], "agreement_between_methods": {"about": "Each is against HSE06. The overlap is 1 − Σ|s − s′|/Σ(|s| + |s′|) over all atoms, and is 1 where their spins are the same. The counts and the mean are over the shells above that have a principal value of 5 MHz or more in HSE06, and the mean is of the changes' sizes, in the principal value whose axis lies nearest to that of HSE06's largest. DD-PBE0 has nearly HSE06's share of exact exchange in this host, so their agreement is little test.", "DD-PBE0": {"overlap_of_the_atoms'_spins": 1.0, "shells_with_the_same_sign_of_a": "8 of 8", "same_strongest_shell": true, "mean_change_in_the_largest_principal_value_percent": 2}, "r²SCAN": {"overlap_of_the_atoms'_spins": 0.98, "shells_with_the_same_sign_of_a": "8 of 8", "same_strongest_shell": true, "mean_change_in_the_largest_principal_value_percent": 21}, "PBEsol": {"overlap_of_the_atoms'_spins": 0.94, "shells_with_the_same_sign_of_a": "8 of 8", "same_strongest_shell": true, "mean_change_in_the_largest_principal_value_percent": 35}}, "host_crystal": {"space_group": "C2/m", "primitive_cell_Å": ["0.0000 3.0398 0.0000", "-1.3888 0.0000 5.6410", "6.1283 -1.5199 0.0022"], "supercell_matrix": [[-2, -2, -1], [-4, 1, 0], [1, -1, -2]], "nearest_image_Å": 12.6}, "run_times": ["a rough start in PBEsol or PBEsol+U, an HSE06 relaxation, and the couplings in HSE06 and then in the three other methods, in VASP (170 atoms): 9,090 s on 32 vCPUs (AMD EPYC)."]}